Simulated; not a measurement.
{"formula": "MgTe", "space_group": "I4/m", "property": "refractive index and optical absorption", "method": {"name": "r²SCAN+rVV10 by independent particles, moved to HSE06's gap, without excitons, local fields, phonons or spin–orbit coupling", "program": "dft", "known_error": "In our tests on 54 crystals with direct gaps over 1.2 eV, it missed the refractive index measured below the gap by 3% on average, while Abbe numbers were about a quarter too high, and absorption near the edge was often only half the measured."}, "notes": ["If p, d or f levels of Te form a band edge, spin–orbit coupling mixes them, which can shrink the spread between polarisations.", "The onsets share the error of HSE06's gap. In our tests on 150 semiconductors to which it gave 1 to 4 eV, HSE06 missed the measured gap by 0.3 eV on average, and was up to about 1 eV too narrow in ionic ones.", "The remaining notes are on the crystal's structure and ground state.", "The gap in r²SCAN+rVV10 is typically 20 to 30% too narrow, by our tests.", "With spin–orbit coupling a gap in r²SCAN+rVV10 is usually too narrow, so it needn't be nearer the real one than the gap without."], "caution": "Some of these results are doubtful; see the notes after them.", "structure": {"cell": {"a": 11.714, "c": 4.55}, "sites": [["Mg", "8h", 0.1337, 0.2948, 0], ["Te", "8h", 0.1007, 0.7234, 0]], "relaxed_in": "r²SCAN+rVV10", "starting_structure": "a calculated one from the Alexandria database"}, "values": {"refractive_index_at_long_wavelengths": 2.13, "electronic_permittivity": 4.55, "refractive_index_at_589_nm": 2.26, "birefringence_at_long_wavelengths": 0.0, "birefringence_at_589_nm": 0.001, "abbe_number": 12, "onset_of_direct_absorption_at_1_per_μm_eV": 3.45, "onset_above_band_gap_eV": 0.15, "onset_of_direct_absorption_at_10_per_μm_eV": 4.23, "direct_absorption_at_589_nm_per_μm": 0, "efficiency_of_an_ideal_solar_cell_0.5_μm_thick_by_direct_absorption_percent": 1.6}, "ground_state": {"method": "r²SCAN+rVV10", "program": "dft", "energy_above_hull_meV_per_atom": 111, "magnetic_order": "none"}, "notes_on_the_results": {"notes": ["Every transition is moved up by 0.26 eV, which makes the least direct gap 3.30 eV, as in HSE06. That is also its band gap.", "The transition across r²SCAN+rVV10's least direct gap, at Γ, is allowed: its Kane energy 2|p|²/m is 3.16 eV, as a mean over polarisations (0.00 across c and 9.5 along c).", "Some polarisation reaches 1 per μm at 3.32 eV, and at 3.65 eV all of them do, a spread of 0.33 eV. By axis, it is first reached at 3.65 eV across c and 3.32 eV along c.", "Up to 10 eV, the mean ε₂, smoothed by 0.1 eV, has a peak of 12 at 5.2 eV.", "Spin–orbit coupling, which is left out, narrows the least direct gap by 0.19 eV, and may move the onsets by as much.", "The remaining notes are on the crystal's structure and ground state.", "The crystal lies 111 meV per atom above another structure of this formula, a measured one (COD 1538744) in space group P6_3mc."]}, "run_times": {"this_property": ["HSE06 single point with band energies (8 atoms, 24 k-points, bands at 3 k-points): 10 s on 16 vCPUs (AMD EPYC).", "r²SCAN+rVV10 single point with independent-particle optics (8 atoms, 48 k-points, 12-point k-mesh for the optics, 105 bands, k·p interpolation between the k-points): 34 s on 4 vCPUs (AMD EPYC).", "r²SCAN+rVV10 single point with independent-particle optics (8 atoms, 48 k-points, 1 k-point for the optics, 21 empty bands): 18 s on 4 vCPUs (AMD EPYC).", "Together these used 6.1 vCPU-minutes."]}}